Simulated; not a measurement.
{"formula": "KHSiO3", "space_group": "Cmce", "property": "relaxed structure and formation energy", "method": {"name": "r²SCAN", "program": "dft", "known_error": "On oxides and halides in our tests, it missed measured formation enthalpies by 0.07 eV per atom and volumes by 1% on average. Its competing phases and elements may have used any of our builds. Put on one zero, their energies agreed within 0.13 meV per atom in nine of ten, but about one magnetic run in fifty ended in another state."}, "notes": ["The hull is built from a list of measured and predicted phases of these elements, in the same method. Most of those were relaxed by a learned potential and then loosely by DFT, which in a few left the potential's cell as it was.", "A label such as K1 counts that element's sites, in the structure's order.", "Our list of phases has no other structure of this formula, so none was compared.", "The gap in r²SCAN is typically 20 to 30% too narrow, by our tests."], "caution": "Some of these results are doubtful; see the notes after them.", "values": {"formation_energy_eV_per_atom": -2.34, "energy_above_hull_meV_per_atom": 0, "cohesive_energy_eV_per_atom": 5.07, "band_gap_eV": 5.53, "gap_is_direct": false, "least_direct_gap_eV": 5.59, "density_g_per_cm3": 2.48, "volume_Å3_per_atom": 12.98, "magnetic_order": "none", "dimensions_of_bonding": 3, "is_polar": false, "nearest_neighbours_Å": {"H–O": 1.01, "Si–O": 1.58, "K–O": 2.66}, "neighbours": {"K1": "10 O at 2.73 to 3.43 Å [2 more O at 3.71 Å]", "K2": "8 O at 2.66 to 3.03 Å", "H1": "2 O at 1.20 Å (180° apart)", "H2": "1 O at 1.01 Å, facing 1 O at 1.50 Å (O–H···O 180°)", "Si1 and Si2": "4 O at 1.58 to 1.66 Å [SiO₄ tetrahedron, angles 104 to 115°]", "O1": "1 H at 1.01 Å, 1 Si at 1.64 Å and 4 K (1 at 2.80, 1 at 2.82 and 2 at 3.43 Å)", "O2": "1 H at 1.50 Å (bonded to another atom), 1 Si at 1.58 Å and 4 K (1 at 2.89, 1 at 3.03 and 2 at 3.05 Å)", "O3": "2 Si at 1.65 and 1.66 Å (138° apart) and 2 K at 2.87 and 3.03 Å", "O4": "1 H at 1.20 Å, 1 Si at 1.60 Å and 2 K at 2.66 and 2.73 Å"}, "shortest_distances_of_other_pairs_Å": {"Si–Si": 3.08, "K–Si": 3.45, "K–K": 3.6}, "lowest_mixture_of_other_formulas": [{"formula": "K2Si2O5", "space_group": "P2_1/c", "share_of_atoms": 0.375, "formation_energy_eV_per_atom": -2.738, "structure_is_by_analogy": true}, {"formula": "KHSi2O5", "space_group": "Pnma", "share_of_atoms": 0.375, "formation_energy_eV_per_atom": -2.579, "structure_is_from": "the Materials Project"}, {"formula": "KOH·H2O", "space_group": "P2_1/c", "share_of_atoms": 0.25, "formation_energy_eV_per_atom": -1.302, "structure_is_from": "the Materials Project"}], "energy_above_that_mixture_meV_per_atom": -21}, "measured": ["Measured at an unlisted temperature: a = 11.537 Å, b = 9.694 Å and c = 11.245 Å (Zeitschrift für Kristallographie 168, 307, 1984; COD 8104426). The relaxed volume is 0.9% smaller. In the measured cell, the relaxed fractional coordinates put every atom within 0.09 Å of its measured place.", "Measured: volume 13.10 Å³/atom (diffraction)."], "structure": {"cell": {"a": 11.537, "b": 9.622, "c": 11.221}, "sites": [["K", "8e", 0.25, 0.2378, 0.25], ["K", "8f", 0, 0.1806, 0.5424], ["H", "8c", 0.25, 0.25, 0], ["H", "8f", 0, 0.1659, 0.3092], ["Si", "8d", 0.1976, 0, 0], ["Si", "8f", 0, 0.0161, 0.8152], ["O", "8f", 0, 0.0606, 0.3149], ["O", "8f", 0, 0.1789, 0.8004], ["O", "16g", 0.1131, 0.0469, 0.1122], ["O", "16g", 0.2273, 0.1346, 0.5339]], "relaxed_in": "r²SCAN", "before_relaxation": {"source": "a measured one from the Crystallography Open Database", "space_group": "Cmce", "cell": {"a": 11.537, "b": 9.694, "c": 11.245}, "sites": [["K", "8e", 0.25, 0.2382, 0.25], ["K", "8f", 0, 0.1785, 0.5413], ["H", "8c", 0.25, 0.25, 0], ["H", "8f", 0, 0.161, 0.3156], ["Si", "8d", 0.1968, 0, 0], ["Si", "8f", 0, 0.0145, 0.8156], ["O", "8f", 0, 0.0657, 0.3116], ["O", "8f", 0, 0.175, 0.798], ["O", "16g", 0.1125, 0.0456, 0.1118], ["O", "16g", 0.2273, 0.1326, 0.5342]]}}, "notes_on_the_results": {"notes": ["A learned potential took the relaxation's first steps, and DFT finished it. Its relaxation looked for no distortion of lower symmetry, except any that an order of spins or orbitals brings. A separate calculation of its harmonic phonons, in the same method, gave an imaginary mode. That may mean that the crystal would distort at 0 K. These values are for the structure as given.", "Its formula gives only the ratio of its atoms. Judged by their distances, some form H4Si4O12 groups.", "Through its 4 O, each Si shares corners with 2 Si (Si–O–Si 138°). That count leaves out K.", "The formation energy is relative to bcc K, H₂ molecules, diamond Si and O₂ molecules.", "The K₂Si₂O₅ in the mixture lies 4 meV per atom below a measured form, which is in space group Cc (COD 2003026).", "The relaxed crystal is itself among the listed phases, one from the Materials Project, and the Materials Project or the COD lists a sample in its space group.", "No moments survive from a start with parallel spins.", "The band gap is indirect, from a point near k = (0, 0.51, 0) to Γ. The least direct gap lies at Γ. Here k is in the reciprocal axes of the conventional cell."]}, "run_times": {"relaxation_and_ground_state": ["The learned potential PET-MAD, first guess at the structure, which DFT may not use (48 atoms): 18 s on 4 vCPUs (AMD EPYC).", "r²SCAN single point, 2 runs (48 atoms): 13 s (16 k-points, spin-polarised) and 14 s (72 k-points) on 16 vCPUs (AMD EPYC).", "r²SCAN relaxation (48 atoms, 16 k-points, 6 steps): 15 s on 16 vCPUs (AMD EPYC).", "r²SCAN single point with band energies, 2 runs (48 atoms, 16 k-points): 14 s (bands at 12 k-points) and 25 s (bands at 41 k-points) on 16 vCPUs (AMD EPYC).", "Together these used 23 vCPU-minutes."]}}